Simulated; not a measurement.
{"property": "adsorption energy", "adsorbate": "ClF3", "adsorbate_name": "chlorine trifluoride", "adsorbate_formula": "ClF3", "surface": "bare Al(111)", "series": ["Adsorption of fluorinating gases on bare Al(111), changing the gas", "Adsorption of the compounds MF3 on bare Al(111), changing the central atom M", "Adsorption of ClF3 on the close-packed faces of bare metals, changing the metal"], "definition": "The energy of the slab with one adsorbate, less those of the relaxed clean slab and the free adsorbate, so that a negative one means binding. It has no zero-point, thermal or spin–orbit term.", "method": "Plane-wave PAW DFT, with a dipole correction and Gaussian smearing of 0.2 eV, extrapolated to none. r²SCAN+rVV10 relaxed the slabs at a cutoff of 570 eV with a shifted 2×2 mesh, and their energies are single points with a Γ-centred 3×3 mesh. rev-vdW-DF2 and vdW-DF2 each relaxed the lowest structure and its references again, with no search of its own (so a looser form may be lower in it) and with the slab scaled to its own lattice, at 510 eV (570 for vdW-DF2). The free adsorbate is in a box, at Γ with 0.01 eV of smearing. The DFT code's cutoffs are the middle of a smooth edge, and its single points have its search for lower electronic states. The slab's runs have no spin.", "slab": "The slab was cut from the bulk crystal, with 4 atomic layers. The lowest 2 are held at the bulk's places. Its cell has 64 Al, and one adsorbate on one side, which is 0.91 per nm².", "search": "The learned potential PET-MAD with D3 and another learned potential proposed poses from 208 starts and 48 further moves. DFT took a few steps in 7 trials, and went on to relax 4. The search was for the whole molecule, and didn't look for its reactions, whose products may lie much lower. Starts were put in contact, so a barrier may lie between the gas and a structure here.", "known_errors": "Against 21 measured energies of atoms, CH₃, CO and NO on late transition metals, most at a higher coverage than ours, r²SCAN+rVV10 failed our check. It missed them by 0.55 eV on average (23% of their mean), always binding too strongly, and changes between like cases by 0.14 eV (38%). The other methods' errors in the energies were 20% in rev-vdW-DF2, 8% in vdW-DF2 and 8% in RPBE. For CO and NO alone r²SCAN+rVV10's error was 51%, and it put CO on another site on 4 of 5 metals where it is measured on top. None of those adsorbates had Cl or F. Against the RPA on its own structures, on Cu, Ru, Mo and TiN, r²SCAN+rVV10 bound molecules more strongly by 0.42 eV on average (44%, in 38 cases), and atoms and radicals by 0.45 eV (12%, in 17). rev-vdW-DF2 did so by 21% and 13%. In 70 random cases, two searches that were at least as thorough as this one differed by over 0.05 eV in five (by up to 1.2 eV, or about 50%), and in a sixth only one of them found a minimum with the molecule whole. So a lower structure is missed in a few per cent or more. In 25 cases, 1.3 to 2 times the area moved the energy by 0.02 eV on average (1%), and 0.19 at most. On ten metallic faces two more held layers moved CO's and O's energies by 0.06 eV on average (2%), and by 0.13 at most.", "outcome": "No start stayed whole when DFT relaxed it, even one that began with no bond to the surface, so there is no value for the whole adsorbate. The rest is for the lowest product of those starts or of the same at other sites, which needn't be the lowest that there is.", "energy_of_that_product_eV": {"r²SCAN+rVV10": -12.9, "rev-vdW-DF2": -12.38, "vdW-DF2": -14.27}, "agreement": "The 3 functionals agree on the sign. They span 1.89 eV, or 15% of r²SCAN+rVV10's value.", "in_r²SCAN+rVV10": {"geometry": {"about": "A bond here is a distance within 0.4 Å of the sum of two covalent radii, or 0.3 Å with H.", "binding": "It is split into Cl (bonded to the surface's Al) and 3 × F (bonded to the surface's Al). Within the adsorbate 3 Cl–F bonds opened. Within the slab 6 Al–Al bonds opened.", "bonds_to_the_surface": {"adsorbate F (which had bonds to 1 Cl) to surface Al": {"ang": [1.65, 1.82, 1.87, 1.88, 1.89], "bond_index_ICOBI": [0.64, 0.35, 0.34, 0.32, 0.34]}, "adsorbate Cl (which had bonds to 3 F) to surface Al": {"ang": [2.34, 2.42], "bond_index_ICOBI": [0.52, 0.44]}}, "height_of_its_lowest_F_over_the_outermost_Al_ang": 1.31, "largest_move_in_the_slab_but_for_H_ang": {"Al": 1.98}, "shortest_distance_to_its_periodic_images_ang": 7.61}, "rVV10's_term_within_the_whole_eV": -0.16, "bader_charges_e": {"warning": "Some basins in these runs were ill defined or lay off the nuclei, so these charges are less sure than usual.", "net_on_the_adsorbate's_atoms": -3.72, "at_its_closest_bonds_before_and_after": {"adsorbate F (which had bonds to 1 Cl)": [-0.37, -0.88], "adsorbate Cl (which had bonds to 3 F)": [1.31, -0.87], "surface Al": [0.01, 2.26]}}, "dipole_of_the_free_adsorbate_debye": 0.57, "work_function_clean_and_covered_eV": [4.17, 4.86], "other_relaxed_structures": [{"binding": "It is split into Cl (bonded to the surface's Al) and 3 × F (bonded to the surface's Al). Within the adsorbate 3 Cl–F bonds opened. Within the slab 7 Al–Al bonds opened.", "energy_from_the_same_zero_eV": -12.83}], "structure": {"about": "In Å, from the slab's nearest atom, with z along the outward normal.", "cell_ang": [[11.281, 0.0, 0.0], [-5.641, 9.77, 0.0], [0.0, 0.0, 28.0]], "adsorbate": ["Cl -1.98 -1.19 0.39", "F 0.75 -1.67 -0.45", "F 0.76 0.18 1.45", "F -1.17 1.48 0.06"], "nearest_atoms_of_the_slab": ["Al 0.00 0.00 0.00", "Al -1.56 1.85 -1.68", "Al 1.17 -2.93 -1.76", "Al -2.95 -0.71 -1.77", "Al 2.90 -0.61 -2.02", "Al 1.31 1.61 -1.88", "Al -1.60 -3.29 -2.01", "Al -0.15 4.22 -1.90", "Al -4.32 1.78 -1.89", "Al -0.11 -2.30 -4.15", "Al -2.99 4.28 -1.87", "Al -4.38 -3.16 -1.90", "Al 4.07 -3.09 -1.88", "Al -1.48 0.11 -3.99", "Al 1.29 0.07 -4.19"]}}, "as_the_other_functionals_relaxed_it": {"rev-vdW-DF2": {"lattice_longer_by_percent": 1.3, "binding": "It is split into Cl (bonded to the surface's Al) and 3 × F (bonded to the surface's Al). Within the adsorbate 3 Cl–F bonds opened. Within the slab 5 Al–Al bonds opened.", "bond_from_its_F_to_Al_ang": 1.67}, "vdW-DF2": {"lattice_longer_by_percent": 2.6, "binding": "It is split into Cl (bonded to the surface's Al) and 3 × F (bonded to the surface's Al). Within the adsorbate 3 Cl–F bonds opened. Within the slab 12 Al–Al bonds opened.", "bond_from_its_F_to_Al_ang": 1.67}}, "orbital_levels_from_the_vacuum_eV": {"about": "An empty level within 1.2 eV of the vacuum is left out.", "r²SCAN+rVV10": {"free_adsorbate": {"highest_filled": -8.42, "lowest_empty": -4.98}}}, "runs_below": "They are those on the slab with its adsorbate, and any that ran out of memory. The references' had like inputs, and are left out with their warnings. The first steps were stopped after six on purpose, which the DFT code can call a failure.", "run_times": ["relaxations with a learned potential, and not DFT (68 atoms): 19 s on one shared H100.", "search for poses with the learned potential PET-MAD-S 1.6.0 and D3 (68 atoms): 798 s on 16 vCPUs (AMD EPYC).", "r²SCAN+rVV10 first steps from several poses in the DFT code, 2 runs (68 atoms): 135 to 182 s each on 8 vCPUs (AMD EPYC).", "r²SCAN+rVV10 relaxation, 3 runs (68 atoms): 110 to 514 s each on 8 vCPUs (Intel Xeon).", "r²SCAN+rVV10 single point, 3 runs (68 atoms): 163 to 393 s each on 8 vCPUs (AMD EPYC, Intel Xeon).", "rev-vdW-DF2 relaxation (68 atoms): 129 s on 8 vCPUs (Intel Xeon).", "rev-vdW-DF2 single point (68 atoms): 91 s on 8 vCPUs (Intel Xeon).", "vdW-DF2 relaxation (68 atoms): 192 s on 8 vCPUs (AMD EPYC).", "vdW-DF2 single point (68 atoms): 51 s on 8 vCPUs (AMD EPYC)."]}